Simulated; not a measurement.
{"series": "Ions by the loss of Br from IrCl₄₋ₙBrₙ, in the gas", "what_changes": "the number of Cl ligands that Br replaces, n", "about": "These values are gathered from the members' own records, and the series may have further members that aren't given here. A pair of members is compared in the methods that have both. The methods disagree on it if two put it in opposite orders, each by more than any stated margin, and it's otherwise too close to tell if one is within that margin. Signs are counted likewise. A percentage is null where the mean size is within the margin. Agreement between methods doesn't show that they're right.", "quantities": [{"quantity": "the threshold at 0 K of dissociative attachment, with the electron on what is lost, in eV", "methods_and_checks": ["A threshold is the least energy that an electron has to bring for the parts at rest, with no barrier or resonance calculated, and a negative one means that the step gives out energy. Single points in PySCF, in a triple-zeta basis with diffuse functions (quadruple zeta for CCSD(T)), on ωB97X-D3(BJ) structures, with a shared spin–orbit shift and, unless the value is vertical, zero-point energy. A member may never have been made. Each ion has the lowest form that any start reached. Other isomers weren't searched for, and may lie lower. Thresholds of attachment aren't checked against measurements."], "members": [{"member": "e⁻ + IrCl3Br → IrCl3 + Br⁻", "note": "The doublet of IrCl3Br lies too close to its quartet to be sure of its spin.", "ωB97M-V": -1.71, "PBE0-D3(BJ)": -1.38, "r²SCAN-D4": -1.18, "B2GP-PLYP-D3(BJ)": -1.4, "CCSD(T)": -1.59}, {"member": "e⁻ + IrCl2Br2 → IrCl2Br + Br⁻", "note": "The methods disagree on the spin of IrCl2Br2: the quartet is lower in PBE0-D3(BJ) and r²SCAN-D4, by up to 0.22 eV. The relaxed IrCl2Br2 is taken as the doublet in every method.", "ωB97M-V": -1.65, "PBE0-D3(BJ)": -1.45, "r²SCAN-D4": -1.37, "B2GP-PLYP-D3(BJ)": -1.33, "CCSD(T)": -1.58}, {"member": "e⁻ + IrClBr3 → IrClBr2 + Br⁻", "note": "The methods disagree on the spin of IrClBr3: the quartet is lower in PBE0-D3(BJ) and r²SCAN-D4, by up to 0.16 eV. The relaxed IrClBr3 is taken as the doublet in every method.", "ωB97M-V": -1.61, "PBE0-D3(BJ)": -1.41, "r²SCAN-D4": -1.33, "B2GP-PLYP-D3(BJ)": -1.27, "CCSD(T)": -1.54}, {"member": "e⁻ + IrBr4 → IrBr3 + Br⁻", "note": "The methods disagree on the spin of IrBr4: the quartet is lower in r²SCAN-D4, by up to 0.08 eV. The relaxed IrBr4 is taken as the doublet in every method.", "ωB97M-V": -1.56, "PBE0-D3(BJ)": -1.33, "r²SCAN-D4": -1.24, "B2GP-PLYP-D3(BJ)": -1.2, "CCSD(T)": -1.51}], "agreement": {"margin": 0.05, "all methods": {"on_each_member's_sign": {"agree": 4, "disagree": 0}, "on_each_pair's_order": {"agree": 1, "disagree": 3, "too_close_to_tell": 2}}, "PBE0-D3(BJ) against ωB97M-V": {"on_each_member's_sign": {"agree": 4, "disagree": 0}, "on_each_pair's_order": {"agree": 1, "disagree": 1, "too_close_to_tell": 4}, "mean_difference": 0.24, "mean_absolute_difference_as_percent_of_the_mean_size": 14.7, "mean_absolute_difference_in_changes_between_members_as_percent_of_their_mean_size": 85.7}, "r²SCAN-D4 against ωB97M-V": {"on_each_member's_sign": {"agree": 4, "disagree": 0}, "on_each_pair's_order": {"agree": 1, "disagree": 3, "too_close_to_tell": 2}, "mean_difference": 0.352, "mean_absolute_difference_as_percent_of_the_mean_size": 21.6, "mean_absolute_difference_in_changes_between_members_as_percent_of_their_mean_size": 161.2}, "B2GP-PLYP-D3(BJ) against ωB97M-V": {"on_each_member's_sign": {"agree": 4, "disagree": 0}, "on_each_pair's_order": {"agree": 4, "disagree": 0, "too_close_to_tell": 2}, "mean_difference": 0.333, "mean_absolute_difference_as_percent_of_the_mean_size": 20.4, "mean_absolute_difference_in_changes_between_members_as_percent_of_their_mean_size": 34.7}, "CCSD(T) against ωB97M-V": {"on_each_member's_sign": {"agree": 4, "disagree": 0}, "on_each_pair's_order": {"agree": 2, "disagree": 0, "too_close_to_tell": 4}, "mean_difference": 0.0775, "mean_absolute_difference_as_percent_of_the_mean_size": 4.7, "mean_absolute_difference_in_changes_between_members_as_percent_of_their_mean_size": 42.9}}}, {"quantity": "the threshold at 0 K of dissociative ionisation, in eV", "methods_and_checks": ["A threshold is the least energy that an electron has to bring for the parts at rest, with no barrier or resonance calculated, and a negative one means that the step gives out energy. Single points in PySCF, in a triple-zeta basis with diffuse functions (quadruple zeta for CCSD(T)), on ωB97X-D3(BJ) structures, with a shared spin–orbit shift and, unless the value is vertical, zero-point energy. A member may never have been made. Each ion has the lowest form that any start reached. Other isomers weren't searched for, and may lie lower. The check that follows covers only the members that are marked as within it. On 16 measured thresholds of dissociative ionisation (of halomethanes, three hydrides and three carbonyls), ωB97M-V is off by a mean of 0.25 eV (2.1%), which passes the limit of 3% that was set beforehand, as do its trends."], "members": [{"member": "e⁻ + IrCl3Br → IrCl3⁺ + Br + 2 e⁻", "note": "The spin–orbit shift, which is only rough for a transition metal's ions, is 0.32 eV for this value. The doublet of IrCl3Br lies too close to its quartet to be sure of its spin. Its own record has more doubts.", "ωB97M-V": 11.11, "PBE0-D3(BJ)": 11.27, "r²SCAN-D4": 11.34, "B2GP-PLYP-D3(BJ)": 11.09, "CCSD(T)": 11.1}, {"member": "e⁻ + IrCl2Br2 → IrCl2Br⁺ + Br + 2 e⁻", "note": "The methods disagree on the spin of IrCl2Br2: the quartet is lower in PBE0-D3(BJ) and r²SCAN-D4, by up to 0.22 eV. The relaxed IrCl2Br2 is taken as the doublet in every method. The methods disagree on the spin of IrCl2Br⁺: the doublet is lower in B2GP-PLYP-D3(BJ), by up to 0.04 eV. The relaxed IrCl2Br⁺ is taken as the quartet in every method.", "ωB97M-V": 11.18, "PBE0-D3(BJ)": 11.15, "r²SCAN-D4": 11.09, "B2GP-PLYP-D3(BJ)": 11.18, "CCSD(T)": 11.16}, {"member": "e⁻ + IrClBr3 → IrClBr2⁺ + Br + 2 e⁻", "note": "The methods disagree on the spin of IrClBr3: the quartet is lower in PBE0-D3(BJ) and r²SCAN-D4, by up to 0.16 eV. The relaxed IrClBr3 is taken as the doublet in every method. The methods disagree on the spin of IrClBr2⁺: the doublet is lower in B2GP-PLYP-D3(BJ), by up to 0.04 eV. The relaxed IrClBr2⁺ is taken as the quartet in every method.", "ωB97M-V": 11.05, "PBE0-D3(BJ)": 11.02, "r²SCAN-D4": 10.96, "B2GP-PLYP-D3(BJ)": 11.04, "CCSD(T)": 11.02}, {"member": "e⁻ + IrBr4 → IrBr3⁺ + Br + 2 e⁻", "note": "The methods disagree on the spin of IrBr4: the quartet is lower in r²SCAN-D4, by up to 0.08 eV. The relaxed IrBr4 is taken as the doublet in every method. The methods disagree on the spin of IrBr3⁺: the doublet is lower in B2GP-PLYP-D3(BJ), by up to 0.03 eV. The relaxed IrBr3⁺ is taken as the quartet in every method.", "ωB97M-V": 10.95, "PBE0-D3(BJ)": 10.93, "r²SCAN-D4": 10.89, "B2GP-PLYP-D3(BJ)": 10.93, "CCSD(T)": 10.89}], "agreement": {"margin": 0.05, "all methods": {"on_each_member's_sign": {"agree": 4, "disagree": 0}, "on_each_pair's_order": {"agree": 4, "disagree": 1, "too_close_to_tell": 1}}, "PBE0-D3(BJ) against ωB97M-V": {"on_each_member's_sign": {"agree": 4, "disagree": 0}, "on_each_pair's_order": {"agree": 5, "disagree": 1}, "mean_difference": 0.02, "mean_absolute_difference_as_percent_of_the_mean_size": 0.5, "mean_absolute_difference_in_changes_between_members_as_percent_of_their_mean_size": 77.3}, "r²SCAN-D4 against ωB97M-V": {"on_each_member's_sign": {"agree": 4, "disagree": 0}, "on_each_pair's_order": {"agree": 5, "disagree": 1}, "mean_difference": -0.0025, "mean_absolute_difference_as_percent_of_the_mean_size": 1.1, "mean_absolute_difference_in_changes_between_members_as_percent_of_their_mean_size": 132.0}, "B2GP-PLYP-D3(BJ) against ωB97M-V": {"on_each_member's_sign": {"agree": 4, "disagree": 0}, "on_each_pair's_order": {"agree": 5, "disagree": 0, "too_close_to_tell": 1}, "mean_difference": -0.0125, "mean_absolute_difference_as_percent_of_the_mean_size": 0.1, "mean_absolute_difference_in_changes_between_members_as_percent_of_their_mean_size": 9.3}, "CCSD(T) against ωB97M-V": {"on_each_member's_sign": {"agree": 4, "disagree": 0}, "on_each_pair's_order": {"agree": 6, "disagree": 0}, "mean_difference": -0.03, "mean_absolute_difference_as_percent_of_the_mean_size": 0.3, "mean_absolute_difference_in_changes_between_members_as_percent_of_their_mean_size": 21.3}}}, {"quantity": "the threshold at 0 K of dissociative attachment, with the electron on what remains, in eV", "methods_and_checks": ["A threshold is the least energy that an electron has to bring for the parts at rest, with no barrier or resonance calculated, and a negative one means that the step gives out energy. Single points in PySCF, in a triple-zeta basis with diffuse functions (quadruple zeta for CCSD(T)), on ωB97X-D3(BJ) structures, with a shared spin–orbit shift and, unless the value is vertical, zero-point energy. A member may never have been made. Each ion has the lowest form that any start reached. Other isomers weren't searched for, and may lie lower. Thresholds of attachment aren't checked against measurements."], "members": [{"member": "e⁻ + IrCl3Br → IrCl3⁻ + Br", "note": "The spin–orbit shift, which is only rough for a transition metal's ions, is 0.32 eV for this value. The doublet of IrCl3Br lies too close to its quartet to be sure of its spin. Its own record has more doubts.", "ωB97M-V": -2.03, "PBE0-D3(BJ)": -1.39, "r²SCAN-D4": -0.95, "B2GP-PLYP-D3(BJ)": -1.53, "CCSD(T)": -1.78}, {"member": "e⁻ + IrCl2Br2 → IrCl2Br⁻ + Br", "note": "The methods disagree on the spin of IrCl2Br2: the quartet is lower in PBE0-D3(BJ) and r²SCAN-D4, by up to 0.22 eV. The relaxed IrCl2Br2 is taken as the doublet in every method. The quartet of IrCl2Br⁻ lies too close to its doublet to be sure of its spin.", "ωB97M-V": -1.95, "PBE0-D3(BJ)": -1.44, "r²SCAN-D4": -1.13, "B2GP-PLYP-D3(BJ)": -1.43, "CCSD(T)": -1.76}, {"member": "e⁻ + IrClBr3 → IrClBr2⁻ + Br", "note": "The methods disagree on the spin of IrClBr3: the quartet is lower in PBE0-D3(BJ) and r²SCAN-D4, by up to 0.16 eV. The relaxed IrClBr3 is taken as the doublet in every method. The quartet of IrClBr2⁻ lies too close to its doublet to be sure of its spin.", "ωB97M-V": -1.93, "PBE0-D3(BJ)": -1.4, "r²SCAN-D4": -1.09, "B2GP-PLYP-D3(BJ)": -1.36, "CCSD(T)": -1.72}, {"member": "e⁻ + IrBr4 → IrBr3⁻ + Br", "note": "The methods disagree on the spin of IrBr4: the quartet is lower in r²SCAN-D4, by up to 0.08 eV. The relaxed IrBr4 is taken as the doublet in every method. The quartet of IrBr3⁻ lies too close to its doublet to be sure of its spin.", "ωB97M-V": -1.89, "PBE0-D3(BJ)": -1.33, "r²SCAN-D4": -0.99, "B2GP-PLYP-D3(BJ)": -1.27, "CCSD(T)": -1.68}], "agreement": {"margin": 0.05, "all methods": {"on_each_member's_sign": {"agree": 4, "disagree": 0}, "on_each_pair's_order": {"agree": 1, "disagree": 2, "too_close_to_tell": 3}}, "PBE0-D3(BJ) against ωB97M-V": {"on_each_member's_sign": {"agree": 4, "disagree": 0}, "on_each_pair's_order": {"agree": 2, "disagree": 0, "too_close_to_tell": 4}, "mean_difference": 0.56, "mean_absolute_difference_as_percent_of_the_mean_size": 28.7, "mean_absolute_difference_in_changes_between_members_as_percent_of_their_mean_size": 95.5}, "r²SCAN-D4 against ωB97M-V": {"on_each_member's_sign": {"agree": 4, "disagree": 0}, "on_each_pair's_order": {"agree": 1, "disagree": 2, "too_close_to_tell": 3}, "mean_difference": 0.91, "mean_absolute_difference_as_percent_of_the_mean_size": 46.7, "mean_absolute_difference_in_changes_between_members_as_percent_of_their_mean_size": 190.9}, "B2GP-PLYP-D3(BJ) against ωB97M-V": {"on_each_member's_sign": {"agree": 4, "disagree": 0}, "on_each_pair's_order": {"agree": 4, "disagree": 0, "too_close_to_tell": 2}, "mean_difference": 0.552, "mean_absolute_difference_as_percent_of_the_mean_size": 28.3, "mean_absolute_difference_in_changes_between_members_as_percent_of_their_mean_size": 93.2}, "CCSD(T) against ωB97M-V": {"on_each_member's_sign": {"agree": 4, "disagree": 0}, "on_each_pair's_order": {"agree": 3, "disagree": 0, "too_close_to_tell": 3}, "mean_difference": 0.215, "mean_absolute_difference_as_percent_of_the_mean_size": 11.0, "mean_absolute_difference_in_changes_between_members_as_percent_of_their_mean_size": 40.9}}}]}